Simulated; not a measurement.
{"formula": "La2RuAuN", "space_group": "P4/mmm", "property": "electric field gradients and quadrupole couplings", "method": {"name": "r²SCAN", "program": "dft", "known_error": "These runs use's own PAW data, which differ from the ground state's."}, "notes": ["The gradients are for atoms at rest. Vzz is the tensor's principal value of largest size. A coupling is the size of eQVzz/h, for the isotope's tabulated quadrupole moment Q (Stone, IAEA, INDC(NDS)-0833, 2021).", "Spin–orbit coupling is left out, which can move the gradients at and beside Au. In our tests it moved some heavy elements' by next to nothing, and Bi's in Bi₂Se₃ by over half."], "caution": "Some of these results are doubtful; see the notes after them.", "values": {"sites": {"La": {"Vzz_1e21_V_per_m2": -18.9, "asymmetry": 0.49, "isotope": "139La", "quadrupole_coupling_size_MHz": 93.9, "highest_NQR_line_MHz": 19.6}, "Ru": {"Vzz_1e21_V_per_m2": -19.9, "asymmetry": 0.0, "isotope": "101Ru", "quadrupole_coupling_size_MHz": 222, "highest_NQR_line_MHz": 66.5}, "Au": {"Vzz_1e21_V_per_m2": -3.57, "asymmetry": 0.0, "Vzz_axis": "along c", "isotope": "197Au", "quadrupole_coupling_size_MHz": 47.2, "highest_NQR_line_MHz": 23.6}, "N": {"Vzz_1e21_V_per_m2": -3.13, "asymmetry": 0.0, "isotope": "14N", "quadrupole_coupling_size_MHz": 1.55, "highest_NQR_line_MHz": 1.16}}}, "structure": {"cell": {"a": 5.275, "c": 3.838}, "sites": [["La", "2e", 0, 0.5, 0.5], ["Ru", "1a", 0, 0, 0], ["Au", "1c", 0.5, 0.5, 0], ["N", "1b", 0, 0, 0.5]], "relaxed_in": "r²SCAN", "starting_structure": "a calculated one from the Alexandria database"}, "ground_state": {"method": "r²SCAN", "program": "dft", "energy_above_hull_meV_per_atom": 70, "magnetic_order": "none"}, "notes_on_the_results": {"notes": ["At Au, a coarser mesh of k-points changes the gradient by 20%.", "By Löwdin's projections in the DFT code, Au's d orbitals hold 9.63 electrons, and dxy + dx²−y² − (dxz + dyz)/2 − dz² is +0.03, with z along the axis of Vzz. These counts move charge from anions to cations, so they compare only between sites with like neighbours, and to about 0.03 electron. A positive imbalance makes Vzz more positive, but uneven p orbitals, which aren't counted, often outweigh it.", "The gradient at Au is less sure than the known error says. Those of linear gold(I) were 11 to 38% too small, and those of square-planar gold(III) up to 1.9 mm/s off, most of all where the measured one is near zero.", "At La, Ru and N, a coarser mesh of k-points may change the gradient by up to a quarter, or by 0.04 × 10²¹ V/m² where it is small."]}, "run_times": {"this_property": ["r²SCAN single point with electric field gradients (5 atoms, 3,630 k-points): 60 s on 4 vCPUs (Intel Xeon).", "r²SCAN single point with electric field gradients on a coarser k-mesh as a check (5 atoms, 1,764 k-points): 26 s on 4 vCPUs (Intel Xeon).", "r²SCAN single point (5 atoms, 784 k-points): 28 s on 4 vCPUs (Intel Xeon).", "Together these used 7.6 vCPU-minutes."]}}